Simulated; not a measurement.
{"formula": "Na2SnSiO4(CO3)", "space_group": "P2_1/m", "property": "refractive index and optical absorption", "method": {"name": "r²SCAN by independent particles, moved to HSE06's gap, without excitons, local fields, phonons or spin–orbit coupling", "program": "dft", "known_error": "In our tests on 54 crystals with direct gaps over 1.2 eV, it missed the refractive index measured below the gap by 3% on average, while Abbe numbers were about a quarter too high, and absorption near the edge was often only half the measured."}, "notes": ["The remaining notes are on the crystal's structure and ground state.", "The gap in r²SCAN is typically 20 to 30% too narrow, by our tests."], "values": {"refractive_index_at_long_wavelengths": 1.58, "electronic_permittivity": 2.49, "refractive_index_at_589_nm": 1.59, "refractive_index_at_589_nm_by_polarisation": {"along b": 1.56, "nearly perpendicular to the bc plane": 1.59, "at 3° from c": 1.63}, "birefringence_at_long_wavelengths": 0.072, "birefringence_at_589_nm": 0.075, "abbe_number": 57, "onset_of_direct_absorption_at_1_per_μm_eV": 6.17, "onset_above_band_gap_eV": 0.94, "onset_of_direct_absorption_at_10_per_μm_eV": 6.82, "direct_absorption_at_589_nm_per_μm": 0, "efficiency_of_an_ideal_solar_cell_0.5_μm_thick_by_direct_absorption_percent": 0.0}, "structure": {"cell": {"a": 5.246, "b": 6.63, "c": 9.069, "beta": 91.2}, "sites": [["Na", "4f", 0.2392, 0.0081, 0.2757], ["Sn", "2e", 0.2068, 0.25, 0.8597], ["Si", "2e", 0.7121, 0.25, 0.0753], ["C", "2e", 0.2754, 0.25, 0.5776], ["O", "2e", 0.049, 0.25, 0.6336], ["O", "2e", 0.3188, 0.25, 0.4437], ["O", "2e", 0.3987, 0.25, 0.0549], ["O", "2e", 0.4617, 0.25, 0.6789], ["O", "2e", 0.8333, 0.25, 0.9109], ["O", "4f", 0.1957, 0.5527, 0.8332]], "relaxed_in": "r²SCAN", "starting_structure": "a calculated one from the Materials Project"}, "ground_state": {"method": "r²SCAN", "program": "dft", "energy_above_hull_meV_per_atom": 26, "magnetic_order": "none"}, "notes_on_the_results": {"notes": ["Every transition is moved up by 1.19 eV, which makes the least direct gap 5.24 eV, as in HSE06. That is also its band gap.", "The transition across r²SCAN's least direct gap, at Γ, is forbidden or nearly so: its Kane energy 2|p|²/m is under 0.01 eV. The first transition at that point whose mean Kane energy is 1 eV or more lies 1.47 eV higher.", "Direct absorption that is under 1 per μm, but can still matter in a thick piece, begins at the least direct gap of 5.24 eV.", "Some polarisation reaches 1 per μm at 5.99 eV, and at 6.29 eV all of them do, a spread of 0.30 eV. The first polarisation lies along b and the last at 38° from c, 90° apart.", "Up to 12 eV, the mean ε₂, smoothed by 0.1 eV, has peaks of 1.3 at 7.3 eV, 2.6 at 9.3 eV and 2.2 at 10.9 eV.", "The onsets share the error of HSE06's gap. In our tests on crystals other than halides to which it gave 4 to 6 eV, HSE06 missed 14 measured band gaps by 0.4 eV on average, nearly always too narrow, and 28 edges of absorption by as much, either way."]}, "run_times": {"this_property": ["HSE06 single point with band energies (24 atoms, 16 k-points, bands at 4 k-points): 9 s on 16 vCPUs (AMD EPYC).", "r²SCAN single point with independent-particle optics (24 atoms, 75 k-points, 152 bands, k·p interpolation between the k-points): 32 s on 16 vCPUs (Intel Xeon).", "r²SCAN single point with independent-particle optics (24 atoms, 75 k-points, 1 k-point for the optics, 41 empty bands): 7 s on 16 vCPUs (AMD EPYC).", "Together these used 13 vCPU-minutes."]}}